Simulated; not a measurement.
{"formula": "AuIn5Se8", "space_group": "P-42m", "property": "refractive index and optical absorption", "method": {"name": "r²SCAN+rVV10 by independent particles, moved to HSE06's gap, without excitons, local fields, phonons or spin–orbit coupling", "program": "dft", "known_error": "In our tests on 54 crystals with direct gaps over 1.2 eV, it missed the refractive index measured below the gap by 3% on average, while Abbe numbers were about a quarter too high, and absorption near the edge was often only half the measured."}, "notes": ["If p, d or f levels of Au form a band edge, spin–orbit coupling mixes them, which can shrink the spread between polarisations."], "caution": "Some of these results are doubtful; see the notes after them.", "values": {"refractive_index_at_long_wavelengths": 2.82, "electronic_permittivity": 7.94, "refractive_index_at_589_nm": 3.0, "refractive_index_at_589_nm_by_polarisation": {"across c": 2.95, "along c": 3.09}, "birefringence_at_long_wavelengths": 0.048, "birefringence_at_589_nm": 0.14, "abbe_number": null, "onset_of_direct_absorption_at_1_per_μm_eV": 1.02, "onset_above_band_gap_eV": 0.1, "onset_of_direct_absorption_at_10_per_μm_eV": 2.32, "direct_absorption_at_589_nm_per_μm": 6.6, "efficiency_of_an_ideal_solar_cell_0.5_μm_thick_by_direct_absorption_percent": 26.7}, "structure": {"cell": {"a": 5.795, "c": 11.659}, "sites": [["Au", "1a", 0, 0, 0], ["In", "1b", 0.5, 0.5, 0.5], ["In", "4m", 0, 0.5, 0.2432], ["Se", "4n", 0.2246, 0.2246, 0.3875], ["Se", "4n", 0.2757, 0.2757, 0.8877]], "relaxed_in": "r²SCAN+rVV10", "starting_structure": "a calculated one, made by putting other elements into a structure from the Materials Project or the Crystallography Open Database and relaxing it with the learned potential PET-OMat"}, "ground_state": {"method": "r²SCAN+rVV10", "program": "dft", "energy_above_hull_meV_per_atom": 26, "magnetic_order": "none"}, "notes_on_the_results": {"notes": ["Every transition is moved up by 0.48 eV, which makes the least direct gap 0.97 eV, as in HSE06. The band gap in HSE06 is 0.91 eV, and without phonons nothing is absorbed between the two.", "The transition across r²SCAN+rVV10's least direct gap, at Γ, is allowed: its Kane energy 2|p|²/m is 2.4 eV, as a mean over polarisations (3.7 across c and 0.00 along c). That is summed over the 2 transitions within about 0.03 eV of the lowest.", "Some polarisation reaches 1 per μm at 0.99 eV, and at 1.15 eV all of them do, a spread of 0.15 eV. By axis, it is first reached at 0.99 eV across c and 1.15 eV along c.", "Up to 8 eV, the mean ε₂, smoothed, has peaks of 8.1 at 4.4 eV, 9.4 at 5.2 eV and 9.4 at 6.0 eV.", "Light of 589 nm lies above the direct gap, so the index there is the real part of a complex one, which we haven't tested and which can change fast with the wavelength. The mean index rises by 0.0329 from 656 to 486 nm, for an Abbe number of 60.7, which doesn't count, since the crystal absorbs at or near those wavelengths.", "Sunlight (AM1.5G) offers 52.1 mA/cm² above the band gap of 0.91 eV, of which a film 500 nm thick on a mirror, with no reflection at its front, absorbs 46.3. With only the radiative loss of a perfect absorber with that gap, a film's efficiency would be 26.7%.", "Spin–orbit coupling, which is left out, narrows the least direct gap by 0.08 eV, and may move the onsets by as much.", "The onsets share the error of HSE06's gap. In our tests on 27 semiconductors to which it gave under 1 eV, HSE06 missed the measured gap by 0.2 eV on average.", "The remaining notes are on the crystal's structure and ground state.", "In r²SCAN+rVV10, a gap as narrow as this crystal's is often half the real one, or less."]}, "run_times": {"this_property": ["HSE06 single point with band energies (14 atoms, 75 k-points, bands at 1 k-point): 1.7 min on 16 vCPUs (AMD EPYC).", "r²SCAN+rVV10 single point with independent-particle optics, 2 runs (14 atoms, 100 k-points): 52 s (1 k-point for the optics, 19 empty bands) and 14 min (70 empty bands) on 4 vCPUs (AMD EPYC).", "Together these used 86 vCPU-minutes."]}}